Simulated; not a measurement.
{"formula": "U3Si", "space_group": "I4/mcm", "property": "relaxed structure and formation energy", "method": {"name": "r²SCAN", "program": "dft", "known_error": "On compounds of Pa to Cm in our tests, with or without rVV10, it missed over 50 measured formation enthalpies by 0.07 to 0.08 eV per atom and 147 volumes by 2.2% on average."}, "notes": ["A learned potential took the relaxation's first steps, and DFT finished it. No distortion of lower symmetry was looked for, except any that an order of spins or orbitals brings, so the crystal may be unstable against one.", "The values with spin–orbit coupling rest on a further run, with no atom moved and the spins started along c. All the others leave it out. With Pa to Cm we haven't tested the coupling's effect on the formation energy against measurement, and it can differ much between functionals and between programs.", "The hull is built from a list of measured and predicted phases of these elements, in the same method. Most of those were relaxed by a learned potential and then loosely by DFT, which in a few left the potential's cell as it was.", "In our tests the cohesive energies of Th to Cm missed by up to 1 eV per atom.", "The states at the Fermi level are averaged over about 0.1 eV.", "A label such as U1 counts that element's sites, in the structure's order.", "The formation energy is relative to α-U and diamond Si.", "A partly filled 5f shell has several states in r²SCAN, and a calculation can end in one that is up to 0.1 eV per atom above the lowest, with another gap and another ranking of the magnetic orders. In our tests, r²SCAN's volumes for metals with moments on uranium ran from 4% too small to 7% too large.", "The moments on uranium are the spins alone, without the orbital moment, which opposes the spin and is usually as large or larger. The real moments on uranium, and their order, may be quite different, and in many such metals they vanish.", "Uranium has no stable isotope, so this crystal is radioactive.", "DFT can miss strong correlation in the 5f bands of uranium, so the real states at the Fermi level may be quite different.", "r²SCAN can give a metal moments that are too large, or that the real one lacks, and can choose the wrong order."], "caution": "Some of these results are doubtful; see the notes after them.", "values": {"formation_energy_eV_per_atom": -0.252, "energy_above_hull_meV_per_atom": 5, "cohesive_energy_eV_per_atom": 5.52, "band_gap_eV": 0.0, "states_at_fermi_level_per_eV_per_atom": 1.56, "unenhanced_sommerfeld_coefficient_mJ_per_K2_per_mol_of_atoms": 3.68, "density_g_per_cm3": 16.17, "volume_Å3_per_atom": 19.06, "magnetic_order": "ferromagnetic", "kind_of_order_is_decided_in_this_method": true, "net_moment_μB_per_formula_unit": 1.61, "formation_energy_with_spin_orbit_eV_per_atom": -0.264, "band_gap_with_spin_orbit_eV": 0.0, "states_at_fermi_level_with_spin_orbit_per_eV_per_atom": 1.72, "dimensions_of_bonding": 3, "is_polar": false, "nearest_neighbours_Å": {"U–U": 2.83, "U–Si": 2.99}, "neighbours": {"U1": "8 U (4 at 2.83 and 4 at 3.19 Å) and 4 Si at 2.99 Å [cuboctahedron]", "U2": "9 U (8 at 2.83 to 3.19 and 1 at 3.71 Å) and 4 Si at 3.02 Å", "Si": "12 U (4 at 2.99 and 8 at 3.02 Å) [cuboctahedron]"}, "lowest_mixture_of_other_formulas": [{"formula": "U2Si", "space_group": "C2/c", "share_of_atoms": 0.75, "formation_energy_eV_per_atom": -0.344, "structure_is_from": "our own calculations"}, {"formula": "U", "share_of_atoms": 0.25}], "energy_above_that_mixture_meV_per_atom": 5}, "measured": ["Measured at an unlisted temperature: a = 6.033 Å and c = 8.690 Å (Kimmel and Nadiv, Acta Crystallographica B 31, 1351, 1975; COD 2106537). The relaxed volume is 3.6% smaller. In the measured cell, the relaxed fractional coordinates put every atom within 0.06 Å of its measured place.", "The measured enthalpy of formation is −0.271 eV per atom, at 298 K, by calorimetry, taken here to be of the form with space group I4/mcm (quoted by He et al., arXiv:1701.04962, 2017).", "A measured enthalpy of formation is usually for about 298 K, and from the elements in their standard states. It includes zero-point motion and the heat that the compound and its elements take up from 0 K, which a calculated formation energy leaves out.", "Measured: band gap 0 eV (metallic, no gap).", "Measured: density 15.6 g/cm³.", "Measured: density 15.58 g/cm³ (ε, body-centred tetragonal, theoretical density).", "Measured: formation enthalpy -100 kJ/mol, or -0.27 eV/atom (fluorine bomb calorimetry).", "Measured: formation enthalpy -100 kJ/mol (fluorine bomb calorimetry).", "Measured: formation enthalpy -22 kcal/mol (298 K).", "Measured: volume 19.77 Å³/atom (diffraction)."], "structure": {"cell": {"a": 5.971, "c": 8.553}, "sites": [["U", "4b", 0, 0.5, 0.25], ["U", "8h", 0.2199, 0.7199, 0], ["Si", "4a", 0, 0, 0.25]], "relaxed_in": "r²SCAN", "before_relaxation": {"source": "a measured one from the Crystallography Open Database", "space_group": "I4/mcm", "cell": {"a": 6.033, "c": 8.69}, "sites": [["U", "4b", 0, 0.5, 0.25], ["U", "8h", 0.226, 0.726, 0], ["Si", "4a", 0, 0, 0.25]]}}, "notes_on_the_results": {"notes": ["Another structure of this formula, one from the Materials Project in space group I4/mmm, lies 3 meV per atom below the crystal, which counts as a tie, and has nearly the same volume.", "The relaxed crystal is itself among the listed phases, one from the Materials Project, and the Materials Project or the COD lists a sample in its space group.", "Spin–orbit coupling's change in the states at the Fermi level is so large that it may come from a sharp peak in the density of states, and is then unreliable."]}, "run_times": {"relaxation_and_ground_state": ["r²SCAN single point, 16 runs: from 17 s (8 atoms, 7×7×7 k-mesh, light settings) to 3.6 min (8 atoms, 7×7×7 k-mesh, spin-polarised, light settings) on 4 vCPUs (AMD EPYC), summing to 24 min.", "r²SCAN single point, 5 runs (spin-polarised): from 42 s (16 atoms, 150 k-points, light settings) to 2.4 min (16 atoms, 216 k-points, light settings) on 16 vCPUs (AMD EPYC), summing to 7.7 min.", "r²SCAN relaxation, 2 runs (spin-polarised): 85 s (8 atoms, 7×7×7 k-mesh, 7 steps) and 4.9 min (16 atoms, 300 k-points, 5 steps) on 16 vCPUs (AMD EPYC).", "r²SCAN single point with band energies (8 atoms, 600 k-points, bands at 145 k-points, spin-polarised): 46 s on 16 vCPUs (AMD EPYC).", "r²SCAN single point with density of states (8 atoms, 5×5×5 k-mesh, 10×10×10 k-mesh for the density of states, spin-polarised): 21 s on 16 vCPUs (AMD EPYC).", "r²SCAN+SOC single point with density of states (8 atoms, 5×5×5 k-mesh, 10×10×10 k-mesh for the density of states): 1.9 min on 16 vCPUs (AMD EPYC).", "Together these used 6.1 vCPU-hours."]}}